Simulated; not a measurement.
{"series": "dissociative adsorption, as the site's atoms change (reaction: SiH₂Cl₂(g) → SiHCl₂* + H*; crystal: Si; face: (001)-2×1; cover of the other sites: none; site: the two atoms of one dimer)", "what_changes": "the site's atoms", "about": "These values are gathered from the members' own records, and the series may have further members that aren't given here. A pair of members is compared in the methods that have both. The methods disagree on it if two put it in opposite orders, each by more than any stated margin, and it's otherwise too close to tell if one is within that margin. Signs are counted likewise. A percentage is null where the mean size is within the margin. Agreement between methods doesn't show that they're right.", "quantities": [{"quantity": "the barrier from the lowest earlier minimum on the surface to the saddle, in eV", "methods_and_checks": ["Plane-wave PAW DFT on slabs in the DFT code, with no zero-point terms. A learned potential proposed the structures, r²SCAN+rVV10 converged them, and any other method is a single point on those. This sort of step missed our check against measurements. Against 3 measured activation energies of hydrides' and HCl's sticking on Si(001) and Ge(001), with zero-point terms added and the lowest of our mechanisms for each, r²SCAN+rVV10 was off by 0.33 eV on average (98% of their mean size), and too low in each. On the same structures the error was 0.26 eV (77%) in HSE06-D3(BJ), 0.21 eV (62%) in rev-vdW-DF2, 0.19 eV (57%) in RPBE. An apparent activation energy of sticking is only a rough measure of the saddle's energy from the gas. RPBE has no dispersion term, so can put a state that dispersion binds, as it does a large adsorbed molecule, far too high. The methods' agreement is therefore also counted without it."], "members": [{"member": "at the two atoms of one dimer (bare Ge and bare Ge)", "note": "Its own record lists a doubt.", "r²SCAN+rVV10": 0.52, "HSE06-D3(BJ)": 0.58, "rev-vdW-DF2": 0.63, "RPBE": 0.66}, {"member": "at the two atoms of one dimer (bare Si and bare As)", "note": "Its own record lists a doubt. The program warned of one of its states in HSE06-D3(BJ).", "r²SCAN+rVV10": 0.71, "HSE06-D3(BJ)": 0.81, "rev-vdW-DF2": 0.69, "RPBE": 0.6}, {"member": "at the two atoms of one dimer (bare Si and bare C)", "note": "Its own record lists a doubt.", "r²SCAN+rVV10": 0.23, "HSE06-D3(BJ)": 0.2, "rev-vdW-DF2": 0.3, "RPBE": 0.06}, {"member": "at the two atoms of one dimer (bare Si and bare Ga)", "note": "Its own record lists a doubt. Its reaction energy is for the product in which SiHCl₂ goes to the Ga atom and H to the Si atom, and its other values are for a path on which SiHCl₂ goes to the Si atom and H to the Ga atom.", "r²SCAN+rVV10": 0.7, "HSE06-D3(BJ)": 0.77, "rev-vdW-DF2": 0.68, "RPBE": 0.62}, {"member": "at the two atoms of one dimer (bare Si and bare Ge)", "note": "Its own record lists a doubt.", "r²SCAN+rVV10": 0.34, "HSE06-D3(BJ)": 0.42, "rev-vdW-DF2": 0.47, "RPBE": 0.37}, {"member": "at the two atoms of one dimer (bare Si and bare P)", "note": "Its own record lists a doubt. The program warned of one of its states in HSE06-D3(BJ).", "r²SCAN+rVV10": 0.57, "HSE06-D3(BJ)": 0.63, "rev-vdW-DF2": 0.55, "RPBE": 0.46}, {"member": "at the two atoms of one dimer (bare Si and bare Sb)", "note": "Only a part of the step has a saddle."}, {"member": "at the two atoms of one dimer (bare Si and bare Si)", "note": "Its own record lists a doubt.", "r²SCAN+rVV10": 0.24, "HSE06-D3(BJ)": 0.3, "rev-vdW-DF2": 0.32, "RPBE": 0.08}, {"member": "at the two atoms of one dimer (bare Si and bare Sn)", "note": "Only a part of the step has a saddle."}], "agreement": {"margin": 0.03, "all methods but RPBE": {"on_each_member's_sign": {"agree": 7, "disagree": 0}, "on_each_pair's_order": {"agree": 18, "disagree": 1, "too_close_to_tell": 2}}, "all methods": {"on_each_member's_sign": {"agree": 7, "disagree": 0}, "on_each_pair's_order": {"agree": 16, "disagree": 3, "too_close_to_tell": 2}}, "HSE06-D3(BJ) against r²SCAN+rVV10": {"on_each_member's_sign": {"agree": 7, "disagree": 0}, "on_each_pair's_order": {"agree": 19, "disagree": 0, "too_close_to_tell": 2}, "mean_difference": 0.0571, "mean_absolute_difference_as_percent_of_the_mean_size": 13.9, "mean_absolute_difference_in_changes_between_members_as_percent_of_their_mean_size": 17.0}, "rev-vdW-DF2 against r²SCAN+rVV10": {"on_each_member's_sign": {"agree": 7, "disagree": 0}, "on_each_pair's_order": {"agree": 18, "disagree": 1, "too_close_to_tell": 2}, "mean_difference": 0.0471, "mean_absolute_difference_as_percent_of_the_mean_size": 13.6, "mean_absolute_difference_in_changes_between_members_as_percent_of_their_mean_size": 31.3}, "RPBE against r²SCAN+rVV10": {"on_each_member's_sign": {"agree": 7, "disagree": 0}, "on_each_pair's_order": {"agree": 16, "disagree": 3, "too_close_to_tell": 2}, "mean_difference": -0.0657, "mean_absolute_difference_as_percent_of_the_mean_size": 24.2, "mean_absolute_difference_in_changes_between_members_as_percent_of_their_mean_size": 51.7}}}, {"quantity": "the largest rise on the whole way from the reactants to the products, any desorption included, in eV", "methods_and_checks": ["Plane-wave PAW DFT on slabs in the DFT code, with no zero-point terms. A learned potential proposed the structures, r²SCAN+rVV10 converged them, and any other method is a single point on those. This sort of step missed our check against measurements. Against 3 measured activation energies of hydrides' and HCl's sticking on Si(001) and Ge(001), with zero-point terms added and the lowest of our mechanisms for each, r²SCAN+rVV10 was off by 0.33 eV on average (98% of their mean size), and too low in each. On the same structures the error was 0.26 eV (77%) in HSE06-D3(BJ), 0.21 eV (62%) in rev-vdW-DF2, 0.19 eV (57%) in RPBE. An apparent activation energy of sticking is only a rough measure of the saddle's energy from the gas. RPBE has no dispersion term, so can put a state that dispersion binds, as it does a large adsorbed molecule, far too high. The methods' agreement is therefore also counted without it."], "members": [{"member": "at the two atoms of one dimer (bare Ge and bare Ge)", "note": "Its own record lists a doubt.", "r²SCAN+rVV10": 0.52, "HSE06-D3(BJ)": 0.58, "rev-vdW-DF2": 0.63, "RPBE": 0.74}, {"member": "at the two atoms of one dimer (bare Si and bare As)", "note": "Its own record lists a doubt. The program warned of one of its states in HSE06-D3(BJ).", "r²SCAN+rVV10": 0.71, "HSE06-D3(BJ)": 0.81, "rev-vdW-DF2": 0.69, "RPBE": 0.8}, {"member": "at the two atoms of one dimer (bare Si and bare C)", "note": "Its own record lists a doubt.", "r²SCAN+rVV10": 0.23, "HSE06-D3(BJ)": 0.2, "rev-vdW-DF2": 0.3, "RPBE": 0.37}, {"member": "at the two atoms of one dimer (bare Si and bare Ga)", "note": "Its own record lists a doubt. Its reaction energy is for the product in which SiHCl₂ goes to the Ga atom and H to the Si atom, and its other values are for a path on which SiHCl₂ goes to the Si atom and H to the Ga atom.", "r²SCAN+rVV10": 0.7, "HSE06-D3(BJ)": 0.77, "rev-vdW-DF2": 0.68, "RPBE": 0.75}, {"member": "at the two atoms of one dimer (bare Si and bare Ge)", "note": "Its own record lists a doubt.", "r²SCAN+rVV10": 0.34, "HSE06-D3(BJ)": 0.42, "rev-vdW-DF2": 0.47, "RPBE": 0.52}, {"member": "at the two atoms of one dimer (bare Si and bare P)", "note": "Its own record lists a doubt. The program warned of one of its states in HSE06-D3(BJ).", "r²SCAN+rVV10": 0.57, "HSE06-D3(BJ)": 0.63, "rev-vdW-DF2": 0.55, "RPBE": 0.67}, {"member": "at the two atoms of one dimer (bare Si and bare Sb)", "note": "Only a part of the step has a saddle."}, {"member": "at the two atoms of one dimer (bare Si and bare Si)", "note": "Its own record lists a doubt.", "r²SCAN+rVV10": 0.24, "HSE06-D3(BJ)": 0.3, "rev-vdW-DF2": 0.32, "RPBE": 0.35}, {"member": "at the two atoms of one dimer (bare Si and bare Sn)", "note": "Only a part of the step has a saddle."}], "agreement": {"margin": 0.03, "all methods but RPBE": {"on_each_member's_sign": {"agree": 7, "disagree": 0}, "on_each_pair's_order": {"agree": 18, "disagree": 1, "too_close_to_tell": 2}}, "all methods": {"on_each_member's_sign": {"agree": 7, "disagree": 0}, "on_each_pair's_order": {"agree": 17, "disagree": 1, "too_close_to_tell": 3}}, "HSE06-D3(BJ) against r²SCAN+rVV10": {"on_each_member's_sign": {"agree": 7, "disagree": 0}, "on_each_pair's_order": {"agree": 19, "disagree": 0, "too_close_to_tell": 2}, "mean_difference": 0.0571, "mean_absolute_difference_as_percent_of_the_mean_size": 13.9, "mean_absolute_difference_in_changes_between_members_as_percent_of_their_mean_size": 17.0}, "rev-vdW-DF2 against r²SCAN+rVV10": {"on_each_member's_sign": {"agree": 7, "disagree": 0}, "on_each_pair's_order": {"agree": 18, "disagree": 1, "too_close_to_tell": 2}, "mean_difference": 0.0471, "mean_absolute_difference_as_percent_of_the_mean_size": 13.6, "mean_absolute_difference_in_changes_between_members_as_percent_of_their_mean_size": 31.3}, "RPBE against r²SCAN+rVV10": {"on_each_member's_sign": {"agree": 7, "disagree": 0}, "on_each_pair's_order": {"agree": 17, "disagree": 1, "too_close_to_tell": 3}, "mean_difference": 0.127, "mean_absolute_difference_as_percent_of_the_mean_size": 26.9, "mean_absolute_difference_in_changes_between_members_as_percent_of_their_mean_size": 28.2}}}, {"quantity": "the saddle's energy from the gas, in eV", "methods_and_checks": ["Plane-wave PAW DFT on slabs in the DFT code, with no zero-point terms. A learned potential proposed the structures, r²SCAN+rVV10 converged them, and any other method is a single point on those. This sort of step missed our check against measurements. Against 3 measured activation energies of hydrides' and HCl's sticking on Si(001) and Ge(001), with zero-point terms added and the lowest of our mechanisms for each, r²SCAN+rVV10 was off by 0.33 eV on average (98% of their mean size), and too low in each. On the same structures the error was 0.26 eV (77%) in HSE06-D3(BJ), 0.21 eV (62%) in rev-vdW-DF2, 0.19 eV (57%) in RPBE. An apparent activation energy of sticking is only a rough measure of the saddle's energy from the gas. RPBE has no dispersion term, so can put a state that dispersion binds, as it does a large adsorbed molecule, far too high. The methods' agreement is therefore also counted without it."], "members": [{"member": "at the two atoms of one dimer (bare Ge and bare Ge)", "note": "Its own record lists a doubt.", "r²SCAN+rVV10": 0.06, "HSE06-D3(BJ)": 0.01, "rev-vdW-DF2": 0.2, "RPBE": 0.74}, {"member": "at the two atoms of one dimer (bare Si and bare As)", "note": "Its own record lists a doubt. The program warned of one of its states in HSE06-D3(BJ).", "r²SCAN+rVV10": 0.25, "HSE06-D3(BJ)": 0.17, "rev-vdW-DF2": 0.23, "RPBE": 0.8}, {"member": "at the two atoms of one dimer (bare Si and bare C)", "note": "Its own record lists a doubt.", "r²SCAN+rVV10": -0.28, "HSE06-D3(BJ)": -0.5, "rev-vdW-DF2": -0.22, "RPBE": 0.37}, {"member": "at the two atoms of one dimer (bare Si and bare Ga)", "note": "Its own record lists a doubt. Its reaction energy is for the product in which SiHCl₂ goes to the Ga atom and H to the Si atom, and its other values are for a path on which SiHCl₂ goes to the Si atom and H to the Ga atom.", "r²SCAN+rVV10": 0.18, "HSE06-D3(BJ)": 0.09, "rev-vdW-DF2": 0.21, "RPBE": 0.75}, {"member": "at the two atoms of one dimer (bare Si and bare Ge)", "note": "Its own record lists a doubt.", "r²SCAN+rVV10": -0.17, "HSE06-D3(BJ)": -0.23, "rev-vdW-DF2": -0.03, "RPBE": 0.52}, {"member": "at the two atoms of one dimer (bare Si and bare P)", "note": "Its own record lists a doubt. The program warned of one of its states in HSE06-D3(BJ).", "r²SCAN+rVV10": 0.11, "HSE06-D3(BJ)": 0.0, "rev-vdW-DF2": 0.08, "RPBE": 0.67}, {"member": "at the two atoms of one dimer (bare Si and bare Sb)", "note": "Only a part of the step has a saddle."}, {"member": "at the two atoms of one dimer (bare Si and bare Si)", "note": "Its own record lists a doubt.", "r²SCAN+rVV10": -0.25, "HSE06-D3(BJ)": -0.39, "rev-vdW-DF2": -0.17, "RPBE": 0.35}, {"member": "at the two atoms of one dimer (bare Si and bare Sn)", "note": "Only a part of the step has a saddle."}], "agreement": {"margin": 0.03, "all methods but RPBE": {"on_each_member's_sign": {"agree": 4, "disagree": 0, "too_close_to_tell": 3}, "on_each_pair's_order": {"agree": 16, "disagree": 1, "too_close_to_tell": 4}}, "all methods": {"on_each_member's_sign": {"agree": 2, "disagree": 3, "too_close_to_tell": 2}, "on_each_pair's_order": {"agree": 16, "disagree": 1, "too_close_to_tell": 4}}, "HSE06-D3(BJ) against r²SCAN+rVV10": {"on_each_member's_sign": {"agree": 5, "disagree": 0, "too_close_to_tell": 2}, "on_each_pair's_order": {"agree": 19, "disagree": 0, "too_close_to_tell": 2}, "mean_difference": -0.107, "mean_absolute_difference_as_percent_of_the_mean_size": 57.7, "mean_absolute_difference_in_changes_between_members_as_percent_of_their_mean_size": 25.6}, "rev-vdW-DF2 against r²SCAN+rVV10": {"on_each_member's_sign": {"agree": 6, "disagree": 0, "too_close_to_tell": 1}, "on_each_pair's_order": {"agree": 16, "disagree": 1, "too_close_to_tell": 4}, "mean_difference": 0.0571, "mean_absolute_difference_as_percent_of_the_mean_size": 38.5, "mean_absolute_difference_in_changes_between_members_as_percent_of_their_mean_size": 32.2}, "RPBE against r²SCAN+rVV10": {"on_each_member's_sign": {"agree": 4, "disagree": 3}, "on_each_pair's_order": {"agree": 18, "disagree": 1, "too_close_to_tell": 2}, "mean_difference": 0.614, "mean_absolute_difference_as_percent_of_the_mean_size": 330.8, "mean_absolute_difference_in_changes_between_members_as_percent_of_their_mean_size": 27.1}}}, {"quantity": "the adsorption energy, in eV", "methods_and_checks": ["Plane-wave PAW DFT on slabs in the DFT code, with no zero-point terms. A learned potential proposed the structures, r²SCAN+rVV10 converged them, and any other method is a single point on those. This sort of step missed our check against measurements. Against 3 measured activation energies of hydrides' and HCl's sticking on Si(001) and Ge(001), with zero-point terms added and the lowest of our mechanisms for each, r²SCAN+rVV10 was off by 0.33 eV on average (98% of their mean size), and too low in each. On the same structures the error was 0.26 eV (77%) in HSE06-D3(BJ), 0.21 eV (62%) in rev-vdW-DF2, 0.19 eV (57%) in RPBE. An apparent activation energy of sticking is only a rough measure of the saddle's energy from the gas. RPBE has no dispersion term, so can put a state that dispersion binds, as it does a large adsorbed molecule, far too high. The methods' agreement is therefore also counted without it."], "members": [{"member": "at the two atoms of one dimer (bare Ge and bare Ge)", "note": "Its own record lists a doubt.", "r²SCAN+rVV10": -0.46, "HSE06-D3(BJ)": -0.58, "rev-vdW-DF2": -0.43, "RPBE": 0.08}, {"member": "at the two atoms of one dimer (bare Si and bare As)", "note": "Its own record lists a doubt.", "r²SCAN+rVV10": -0.46, "HSE06-D3(BJ)": -0.64, "rev-vdW-DF2": -0.47, "RPBE": 0.21}, {"member": "at the two atoms of one dimer (bare Si and bare C)", "note": "Its own record lists a doubt.", "r²SCAN+rVV10": -0.51, "HSE06-D3(BJ)": -0.7, "rev-vdW-DF2": -0.52, "RPBE": 0.31}, {"member": "at the two atoms of one dimer (bare Si and bare Ga)", "note": "Its own record lists a doubt. Its reaction energy is for the product in which SiHCl₂ goes to the Ga atom and H to the Si atom, and its other values are for a path on which SiHCl₂ goes to the Si atom and H to the Ga atom.", "r²SCAN+rVV10": -0.52, "HSE06-D3(BJ)": -0.68, "rev-vdW-DF2": -0.48, "RPBE": 0.13}, {"member": "at the two atoms of one dimer (bare Si and bare Ge)", "note": "Its own record lists a doubt.", "r²SCAN+rVV10": -0.51, "HSE06-D3(BJ)": -0.66, "rev-vdW-DF2": -0.5, "RPBE": 0.14}, {"member": "at the two atoms of one dimer (bare Si and bare P)", "note": "Its own record lists a doubt.", "r²SCAN+rVV10": -0.46, "HSE06-D3(BJ)": -0.64, "rev-vdW-DF2": -0.47, "RPBE": 0.21}, {"member": "at the two atoms of one dimer (bare Si and bare Sb)", "note": "Its own record lists a doubt. In one of its states a bare dimer is flat, and the methods disagree on what that costs.", "r²SCAN+rVV10": -0.49, "HSE06-D3(BJ)": -0.66, "rev-vdW-DF2": -0.49, "RPBE": 0.17}, {"member": "at the two atoms of one dimer (bare Si and bare Si)", "note": "Its own record lists a doubt.", "r²SCAN+rVV10": -0.49, "HSE06-D3(BJ)": -0.68, "rev-vdW-DF2": -0.49, "RPBE": 0.27}, {"member": "at the two atoms of one dimer (bare Si and bare Sn)", "note": "Its own record lists a doubt.", "r²SCAN+rVV10": -0.54, "HSE06-D3(BJ)": -0.69, "rev-vdW-DF2": -0.51, "RPBE": 0.16}], "agreement": {"margin": 0.03, "all methods but RPBE": {"on_each_member's_sign": {"agree": 9, "disagree": 0}, "on_each_pair's_order": {"agree": 8, "disagree": 0, "too_close_to_tell": 28}}, "all methods": {"on_each_member's_sign": {"agree": 0, "disagree": 9}, "on_each_pair's_order": {"agree": 2, "disagree": 15, "too_close_to_tell": 19}}, "HSE06-D3(BJ) against r²SCAN+rVV10": {"on_each_member's_sign": {"agree": 9, "disagree": 0}, "on_each_pair's_order": {"agree": 10, "disagree": 0, "too_close_to_tell": 26}, "mean_difference": -0.166, "mean_absolute_difference_as_percent_of_the_mean_size": 33.6, "mean_absolute_difference_in_changes_between_members_as_percent_of_their_mean_size": 77.4}, "rev-vdW-DF2 against r²SCAN+rVV10": {"on_each_member's_sign": {"agree": 9, "disagree": 0}, "on_each_pair's_order": {"agree": 8, "disagree": 0, "too_close_to_tell": 28}, "mean_difference": 0.00889, "mean_absolute_difference_as_percent_of_the_mean_size": 3.2, "mean_absolute_difference_in_changes_between_members_as_percent_of_their_mean_size": 66.1}, "RPBE against r²SCAN+rVV10": {"on_each_member's_sign": {"agree": 0, "disagree": 9}, "on_each_pair's_order": {"agree": 7, "disagree": 6, "too_close_to_tell": 23}, "mean_difference": 0.68, "mean_absolute_difference_as_percent_of_the_mean_size": 137.8, "mean_absolute_difference_in_changes_between_members_as_percent_of_their_mean_size": 251.6}}}, {"quantity": "the reaction energy, in eV", "methods_and_checks": ["Plane-wave PAW DFT on slabs in the DFT code, with no zero-point terms. A learned potential proposed the structures, r²SCAN+rVV10 converged them, and any other method is a single point on those. This sort of step missed our check against measurements. Against 3 measured activation energies of hydrides' and HCl's sticking on Si(001) and Ge(001), with zero-point terms added and the lowest of our mechanisms for each, r²SCAN+rVV10 was off by 0.33 eV on average (98% of their mean size), and too low in each. On the same structures the error was 0.26 eV (77%) in HSE06-D3(BJ), 0.21 eV (62%) in rev-vdW-DF2, 0.19 eV (57%) in RPBE. An apparent activation energy of sticking is only a rough measure of the saddle's energy from the gas. RPBE has no dispersion term, so can put a state that dispersion binds, as it does a large adsorbed molecule, far too high. The methods' agreement is therefore also counted without it."], "members": [{"member": "at the two atoms of one dimer (bare Ge and bare Ge)", "note": "Its own record lists a doubt. In RPBE another of its products lies lower.", "r²SCAN+rVV10": -1.84, "HSE06-D3(BJ)": -1.99, "rev-vdW-DF2": -1.54, "RPBE": -0.84}, {"member": "at the two atoms of one dimer (bare Si and bare As)", "note": "Its own record lists a doubt. The program warned of one of its states in HSE06-D3(BJ).", "r²SCAN+rVV10": -1.25, "HSE06-D3(BJ)": -1.42, "rev-vdW-DF2": -1.17, "RPBE": -0.49}, {"member": "at the two atoms of one dimer (bare Si and bare C)", "note": "Its own record lists a doubt.", "r²SCAN+rVV10": -2.68, "HSE06-D3(BJ)": -2.94, "rev-vdW-DF2": -2.5, "RPBE": -1.6}, {"member": "at the two atoms of one dimer (bare Si and bare Ga)", "note": "Its own record lists a doubt. Its reaction energy is for the product in which SiHCl₂ goes to the Ga atom and H to the Si atom, and its other values are for a path on which SiHCl₂ goes to the Si atom and H to the Ga atom.", "r²SCAN+rVV10": -1.89, "HSE06-D3(BJ)": -2.04, "rev-vdW-DF2": -1.74, "RPBE": -0.97}, {"member": "at the two atoms of one dimer (bare Si and bare Ge)", "note": "Its own record lists a doubt. In RPBE another of its products lies lower.", "r²SCAN+rVV10": -2.16, "HSE06-D3(BJ)": -2.29, "rev-vdW-DF2": -1.89, "RPBE": -1.2}, {"member": "at the two atoms of one dimer (bare Si and bare P)", "note": "Its own record lists a doubt. The program warned of one of its states in HSE06-D3(BJ).", "r²SCAN+rVV10": -1.53, "HSE06-D3(BJ)": -1.72, "rev-vdW-DF2": -1.47, "RPBE": -0.72}, {"member": "at the two atoms of one dimer (bare Si and bare Sb)", "note": "Its own record lists a doubt. In one of its states a bare dimer is flat, and the methods disagree on what that costs.", "r²SCAN+rVV10": -0.85, "HSE06-D3(BJ)": -1.07, "rev-vdW-DF2": -0.75, "RPBE": -0.06}, {"member": "at the two atoms of one dimer (bare Si and bare Si)", "note": "Its own record lists a doubt. In RPBE another of its products lies lower.", "r²SCAN+rVV10": -2.47, "HSE06-D3(BJ)": -2.61, "rev-vdW-DF2": -2.27, "RPBE": -1.6}, {"member": "at the two atoms of one dimer (bare Si and bare Sn)", "note": "Its own record lists a doubt.", "r²SCAN+rVV10": -1.79, "HSE06-D3(BJ)": -1.92, "rev-vdW-DF2": -1.53, "RPBE": -0.87}], "agreement": {"margin": 0.03, "all methods but RPBE": {"on_each_member's_sign": {"agree": 9, "disagree": 0}, "on_each_pair's_order": {"agree": 35, "disagree": 0, "too_close_to_tell": 1}}, "all methods": {"on_each_member's_sign": {"agree": 9, "disagree": 0}, "on_each_pair's_order": {"agree": 34, "disagree": 0, "too_close_to_tell": 2}}, "HSE06-D3(BJ) against r²SCAN+rVV10": {"on_each_member's_sign": {"agree": 9, "disagree": 0}, "on_each_pair's_order": {"agree": 36, "disagree": 0}, "mean_difference": -0.171, "mean_absolute_difference_as_percent_of_the_mean_size": 9.4, "mean_absolute_difference_in_changes_between_members_as_percent_of_their_mean_size": 7.4}, "rev-vdW-DF2 against r²SCAN+rVV10": {"on_each_member's_sign": {"agree": 9, "disagree": 0}, "on_each_pair's_order": {"agree": 35, "disagree": 0, "too_close_to_tell": 1}, "mean_difference": 0.178, "mean_absolute_difference_as_percent_of_the_mean_size": 9.7, "mean_absolute_difference_in_changes_between_members_as_percent_of_their_mean_size": 15.4}, "RPBE against r²SCAN+rVV10": {"on_each_member's_sign": {"agree": 9, "disagree": 0}, "on_each_pair's_order": {"agree": 34, "disagree": 0, "too_close_to_tell": 2}, "mean_difference": 0.901, "mean_absolute_difference_as_percent_of_the_mean_size": 49.3, "mean_absolute_difference_in_changes_between_members_as_percent_of_their_mean_size": 18.3}}}]}